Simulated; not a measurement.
{"formula": "Rb2TcBr5F", "space_group": "I4mm", "property": "magnetic ordering temperature, exchange couplings and magnons", "method": {"name": "r²SCAN+rVV10 fit to collinear orders' energies, with a classical Monte Carlo", "program": "The DFT code and UppASD 6.0.2", "known_error": "On insulators in our tests, it came within a quarter of the measured ordering temperature for 8 of 17, and was mostly too high."}, "notes": ["The couplings are from the energies of collinear orders, with the relaxed crystal held. 10 runs were made, in cells of up to 36 atoms. The k-meshes have 12 to 32 points.", "The Curie–Weiss temperature is much rougher than an ordering temperature, and can have the wrong sign where couplings compete.", "A coupling's neighbours are the number of such pairs that an atom of its first site has, on average.", "With the same couplings, quantum spins S would have mean-field and Curie–Weiss temperatures (S + 1)/S times as large as these classical ones.", "The remaining notes are on the crystal's structure and ground state.", "Without a U, the gap in r²SCAN+rVV10 of a compound with moments on an open d shell can be several times too narrow.", "r²SCAN+rVV10 can choose the wrong magnetic order, or give one to a crystal that really has none."], "caution": "Some of these results are doubtful; see the notes after them.", "values": {"neel_temperature_K": 9.9, "mean_field_temperature_K": 24, "curie_weiss_temperature_K": -46, "model_keeps_the_order": true, "magnon_bandwidth_meV": 6.1, "fastest_magnon_speed_km_per_s": 4.8, "mean_spins_with_what_they_induce_μB": {"Tc": 3.0}, "chief_couplings": [{"pair": "Tc–Tc", "distance_Å": 7.23, "neighbours": 8, "spins": "half opposed", "J_meV": -0.7}, {"pair": "Tc–Tc", "distance_Å": 7.34, "neighbours": 4, "spins": "opposed", "J_meV": -1.57}]}, "structure": {"cell": {"a": 7.345, "c": 10.057}, "sites": [["Rb", "4b", 0, 0.5, 0], ["Tc", "2a", 0, 0, 0.25], ["Br", "2a", 0, 0, 0.0018], ["Br", "8c", 0.2427, 0.2427, 0.2512], ["F", "2a", 0, 0, 0.4424]], "relaxed_in": "r²SCAN+rVV10", "starting_structure": "a calculated one from the Alexandria database"}, "ground_state": {"method": "r²SCAN+rVV10", "program": "dft", "energy_above_hull_meV_per_atom": 39, "magnetic_order": "antiferromagnetic"}, "notes_on_the_results": {"notes": ["They are fitted to E = −Σ J e·e over pairs of unit vectors, so a positive J favours parallel spins. There are 2 couplings, out to 7.3 Å, which take in those of longer bonds. The fit misses the energies by 0.03 meV per spin, where those energies span 9.1 meV per spin.", "All of one atom's couplings add up to: Tc +6.30 meV. In such a sum each counts as positive where it favours this order. In the model, parallel spins lie 9.1 meV per spin above this order, with the structure held.", "In the model this order is stable against every small turn, so no spiral, canting or other order lies lower.", "In one direction its order has next to no stiffness, since its layers or chains are hardly coupled or since couplings cancel, and a lone layer or chain of such spins never quite orders. So the Monte Carlo's figure is only an estimate: the temperature at which the order spreads across the finite sample that was simulated, or across one of its layers. Whether and where the real crystal orders would depend on its anisotropy and on quantum fluctuations, which are left out. Couplings that oppose this order cancel 31% of those that favour it. The Monte Carlo's figure is sensitive to errors in that share.", "The magnons are from linear spin-wave theory without anisotropy. The long waves' speed in the slowest direction couldn't be settled."]}, "run_times": {"this_property": ["r²SCAN+rVV10 single point, 8 runs (spin-polarised): from 11 s (18 atoms, 24 k-points) to 38 s (36 atoms, 12 k-points) on 16 vCPUs (Intel Xeon), summing to 3.0 min.", "r²SCAN+rVV10 single point, 2 runs (18 atoms, 3×3×3 k-mesh, spin-polarised): 26 to 72 s each on 4 vCPUs (Intel Xeon).", "UppASD, classical Heisenberg Monte Carlo temperature scan with the model's ground state and spin waves (2 spins and 12 couplings per cell, supercells of some thousands of spins): 19 s on 16 vCPUs (Intel Xeon).", "Together these used 60 vCPU-minutes."]}}